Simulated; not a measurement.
{"formula": "BaAu4Al8Si", "space_group": "P4mm", "property": "orbital make-up of the electronic states", "method": {"name": "r²SCAN, with Löwdin's projections of the states", "program": "our DFT code", "known_error": "In our tests on 61 crystals, our DFT code and VASP agreed within 0.05 eV on a centre and 1 point on a share nine times in ten, but another choice of orbitals often changes a share by 10 to 60% of itself, and typically moves a centre by 0.1 eV, or by 0.3 for an early metal's d and 0.7 for a metal's p."}, "notes": ["Our DFT code projects the states on free atoms' orbitals, made orthogonal by Löwdin's method, and our own script averages over energy, so counts and shares are approximate.", "A shell's centre is the mean energy of the middle 80% of its filled states, over all its element's atoms, and its marks are the means around their 10% and 90% points. Its count includes its share of the bonds, so a formally empty shell has one too.", "Energies are from the Fermi level, and states are counted down to −12 eV, or −17 for Ba 5p, Al 3p and Si 3p. A shell may have gaps between its marks, so its centre is a mean and needn't be a level. Weight in a distant band can pull a mark far out, and the centre too.", "Densities of states are of both spins, and are converged to about 5%, except beside narrow peaks and in dips. Those at the Fermi level are averaged over about 0.1 eV, so beside a steep edge they take in its tail.", "The rest of the states lies in shells that aren't named, such as most elements' outer s, or in no orbital, as between the atoms. Most metals' empty p shells aren't projected on, so their neighbours' counts and shares take in part of that weight.", "The empty d shell of Ba is projected on for the shares, and not for the counts.", "The d shell of Ba is wide enough to take in part of the neighbours' states, so its weight at the Fermi level can be too high.", "These states are calculated without spin–orbit coupling, which would split Au 5d and Ba 5p."], "structure": {"cell": {"a": 4.329, "c": 14.441}, "sites": [["Ba", "1a", 0, 0, 0], ["Au", "1a", 0, 0, 0.2875], ["Au", "1a", 0, 0, 0.6964], ["Au", "1b", 0.5, 0.5, 0.4927], ["Au", "1b", 0.5, 0.5, 0.8991], ["Al", "2c", 0.5, 0, 0.1906], ["Al", "2c", 0.5, 0, 0.3907], ["Al", "2c", 0.5, 0, 0.5958], ["Al", "2c", 0.5, 0, 0.797], ["Si", "1b", 0.5, 0.5, 0.0853]], "relaxed_in": "r²SCAN", "starting_structure": "a calculated one, made by putting other elements into a structure from the Materials Project or the Crystallography Open Database and relaxing it with the learned potential PET-OMat"}, "values": {"filled_shells": {"Ba 5p": {"electrons_per_atom": 5.9, "centre_eV": -13.4, "lower_mark_eV": -13.7, "upper_mark_eV": -11.4}, "Au 5d": {"electrons_per_atom": 9.5, "centre_eV": -6.05, "lower_mark_eV": -7.1, "upper_mark_eV": -4.7}, "Al 3p": {"electrons_per_atom": 2.2, "centre_eV": -3.79, "lower_mark_eV": -8.3, "upper_mark_eV": -0.6}, "Si 3p": {"electrons_per_atom": 3.4, "centre_eV": -3.01, "lower_mark_eV": -6.9, "upper_mark_eV": -0.9}}, "states_at_the_fermi_level_per_eV_per_atom": 0.26, "mean_states_per_eV_per_atom_in_ranges_from_the_fermi_level": {"−1.5 to 0 eV": 0.36, "−0.3 to 0 eV": 0.31, "0 to 0.3 eV": 0.23, "0 to 1.5 eV": 0.2}, "shares_at_the_fermi_level_percent": {"Al 3p": 53, "Ba 5d": 12, "Si 3p": 7, "Au 5d": 6, "the rest": 23}, "states_at_the_fermi_level_per_eV_per_atom_of_its_element": {"Ba 5d": 0.42, "Au 5d": 0.051, "Al 3p": 0.24, "Si 3p": 0.25}}, "ground_state": {"method": "r²SCAN", "program": "our DFT code", "energy_above_hull_meV_per_atom": 10, "magnetic_order": "none"}, "notes_on_the_results": {"notes": ["Within 1.5 eV of the Fermi level the density of states, per eV and atom and averaged over about 0.1 eV, is highest (0.40) at −1.15 eV. Within 1.5 eV of the Fermi level it is lowest (0.11) at +1.15 eV.", "The remaining notes are on the crystal's structure and ground state.", "The crystal lies 10 meV per atom above another structure of this formula, one built by analogy with a form of SmAu₄Al₈Si, in space group I4/mmm."]}, "run_times": {"this_property": ["Our DFT code, r²SCAN single point with density of states, 2 runs (14 atoms, 192 k-points, 1,125-point k-mesh for the density of states): 28 s each on 16 vCPUs (AMD EPYC).", "Of these, the runs added for the analysis of the shells (methods run: r²SCAN) used 7.5 vCPU-minutes.", "Of these, the runs added for the analysis of the Fermi level (methods run: r²SCAN) used 7.5 vCPU-minutes.", "A calculation may also rest on runs that weren't added for it."]}}